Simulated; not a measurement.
{"formula": "Ba2AuP2", "space_group": "C2/m", "property": "Mössbauer parameters", "of": {"nucleus": "197Au"}, "method": {"name": "r²SCAN+rVV10", "program": "dft", "known_error": "Those of linear gold(I) were 11 to 38% too small, and those of square-planar gold(III) up to 1.9 mm/s off, most of all where the measured one is near zero."}, "notes": ["Spin–orbit coupling is left out, which can move the gradients at and beside Au. In our tests it moved some heavy elements' by next to nothing, and Bi's in Bi₂Se₃ by over half.", "The line was fitted to shifts from −1.47 to +2.45 mm/s, so one outside that range may be further off.", "The remaining notes are on the crystal's structure and ground state.", "The ground state's two gaps alone don't show whether spin–orbit coupling has inverted the bands."], "caution": "The crystal's structure or ground state is in some doubt; see the notes after the results.", "structure": {"cell": {"a": 11.718, "b": 4.401, "c": 11.198, "beta": 108.88}, "sites": [["Ba", "4i", 0.0859, 0, 0.4053], ["Ba", "4i", 0.2973, 0, 0.8526], ["Au", "4i", 0.4298, 0, 0.1751], ["P", "4i", 0.0408, 0, 0.921], ["P", "4i", 0.3466, 0, 0.3554]], "relaxed_in": "r²SCAN+rVV10", "starting_structure": "a calculated one from the Alexandria database"}, "values": {"sites": {"Au": {"isomer_shift_mm_per_s": null, "quadrupole_splitting_mm_per_s": 5.55, "Vzz_1e21_V_per_m2": 51.9, "asymmetry": 0.2, "Vzz_axis": "at 89° to its shortest bond (to P)"}}}, "ground_state": {"method": "r²SCAN+rVV10", "program": "dft", "energy_above_hull_meV_per_atom": 51, "magnetic_order": "none"}, "notes_on_the_results": {"notes": ["The parameters are for atoms at rest. Velocities are for the γ ray of 77.3 keV. The splitting has the sign of eQVzz, for the ground level's tabulated quadrupole moment Q of +547 mb (Stone, IAEA, INDC(NDS)-0833, 2021).", "At Au the isomer shift comes out as +3.10 mm/s.", "By Löwdin's projections in the DFT code, Au's d orbitals hold 9.61 electrons, and dxy + dx²−y² − (dxz + dyz)/2 − dz² is −0.03, with z along the axis of Vzz. These counts move charge from anions to cations, so they compare only between sites with like neighbours, and to about 0.03 electron. A positive imbalance makes Vzz more positive, but uneven p orbitals, which aren't counted, often outweigh it.", "The isomer shift is against a source in Pt, from the density at the nucleus by a straight line that is fitted to the measured shifts of 12 sites. It misses those by nearly a fifth of their range, so the shift isn't given as a value.", "The remaining notes are on the crystal's structure and ground state.", "The ground state's bands, in r²SCAN+rVV10, touch or overlap only slightly, and that functional can close a real gap."]}, "run_times": {"this_property": ["r²SCAN+rVV10 single point with electric field gradients (10 atoms, 1,440 k-points): 58 s on 16 vCPUs (Intel Xeon).", "r²SCAN+rVV10 single point with electric field gradients on a coarser k-mesh as a check (10 atoms, 675 k-points): 83 s on 4 vCPUs (Intel Xeon).", "r²SCAN+rVV10 single point (10 atoms, 400 k-points): 25 s on 16 vCPUs (Intel Xeon).", "Together these used 28 vCPU-minutes."]}}